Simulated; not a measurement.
{"fragment": "cyclo[CH2CH2CH2CH2CHCH]", "formula": "C6H10", "face": "RuAl(110)", "about": "Part of a network of reactions for the thermal atomic layer deposition of RuAl on itself. The slab was cut from the crystal at rev-vdW-DF2's lattice (a = 2.993 Å), and is 6.3 Å thick, with its lowest 50% of atoms held and Al and Ru outermost. In rev-vdW-DF2 its surface energy is 42% above that of the lowest face that was tried, (100), at chemical potentials midway between those of the film's equilibria with its two neighbouring solids. In rev-vdW-DF2's tests of this slab with Cl, CO and an adatom, a finer k-mesh than the energies' moved an energy of adsorption by up to 0.007 eV (0.4%), a wider cell (where the site was the same) by 0.01 eV (0.6%), and more held layers by 0.05 eV (2.7%), where the percentages are of those energies' mean size. The clean slab has no moment in rev-vdW-DF2, but r²SCAN+rVV10 has a magnetic state that is 1 meV an atom lower, which isn't used.", "method": "Plane-wave PAW DFT. rev-vdW-DF2 made the structures and vibrations, from starts that learned potentials proposed, and r²SCAN+rVV10, optB88-vdW and RPBE are single points on those structures. optB88-vdW is close kin to rev-vdW-DF2, so their agreement shows little, and RPBE has no dispersion, so it binds large fragments too weakly. A star marks what is adsorbed. Each fragment is alone in its cell on a clean face, where a film that grows is crowded and rough. Energies are electronic, with no zero-point energy unless they say so. The slab is Al32Ru32, with its lowest 32 atoms held, in a cell of 1.01 nm² by 25 Å, with a dipole correction. Its k-mesh is 2×2 shifted for structures and 3×3 for energies, which are extrapolated from a Gaussian smearing of 0.2 eV. Each energy had a search for lower electronic states. rev-vdW-DF2's also tested for a magnet, and the other methods have spin only where it found one. Free molecules and solids were relaxed in rev-vdW-DF2 too, in cells and meshes of their own, and each method has one cutoff for them and the slab. Atoms count as bonded within 1.22 times the sum of their covalent radii plus 0.1 Å, and hollows of different stacking aren't told apart. Wavenumbers are with the slab held still, so by the reduced mass the stretch of a bond to one of its atoms is too low, by up to about half where that atom is much the lighter.", "search": "The learned potential PET-MAD relaxed 112 starts, which were made by docking it at random sites. It then tried 96 changes to the lowest. Another learned potential relaxed 144 more starts. DFT relaxed 5 of the proposed structures.", "known_errors": ["Against 9 binding energies of H, O and small molecules on Ru, Rh and Ir, derived from measurements, the mean absolute error was 0.33 eV (29% of the mean size) in rev-vdW-DF2, 0.49 (43%) in r²SCAN+rVV10, 0.33 (29%) in optB88-vdW and 0.29 (25%) in RPBE. In rev-vdW-DF2, all of them were too strong. RPBE's error is mostly that of NH₃ and two alkanes, which it binds too weakly or not at all. In rev-vdW-DF2, 7 differences between them of over 0.2 eV (0.61 on average) were 25% off, and 100% had the right sign. So rev-vdW-DF2 missed our pass mark (0.2 eV and 25%, with differences under 50% off and 85% right in sign). Trends between faces are barely tested. No measured case had a halogen, a precursor or a large ligand, or was on Mo or a compound.", "A random 75 early fragments were searched again, about three times as hard and from another seed. In rev-vdW-DF2 that found a state over 0.1 eV lower (3% of a mean formation energy) in 6 of them, by at most 0.8 eV. The larger ones among them had had about 50 to 65 starts on PET-MAD, where later ones have 112."], "first_starts_that_became_something_else_on_PET-MAD": {"cyclo[CCH2CH2CH2CH2CH]* + H*": 2, "cyclo[CCCH2CH2CH2CH2]* + 2 H*": 1}, "adsorption_energy_eV": {"reaction": "cyclo[CH2CH2CH2CH2CHCH](g) → cyclo[CH2CH2CH2CH2CHCH]*", "rev-vdW-DF2": -1.28, "r²SCAN+rVV10": -1.41, "optB88-vdW": -1.25, "RPBE": -0.04, "range": "1.37 eV, 138% of their mean size (0.16 eV without RPBE)", "signs": "agree"}, "formation_energy_eV": {"reaction": "6 CH4(g) → cyclo[CH2CH2CH2CH2CHCH]* + 7 H2(g)", "rev-vdW-DF2": 3.95, "r²SCAN+rVV10": 4.5, "optB88-vdW": 3.96, "RPBE": 5.98, "range": "2.03 eV, 44% of their mean size (0.55 eV without RPBE)", "signs": "agree"}, "desorption": {"about": "Whole, by detailed balance with an ideal gas, assuming that every collision sticks with no barrier, on 15 sites a nm². It may react sooner. The adsorbate's atoms vibrate harmonically on a rigid slab, with imaginary modes and those under 50 cm⁻¹ raised to that, which understates the entropy of what is loosely bound.", "°C": [200, 300, 400], "rev-vdW-DF2_zero_point_change_on_adsorbing_eV": -0.03, "free_energy_of_adsorption_at_10_Pa_eV": {"rev-vdW-DF2": [-0.03, 0.23, 0.49], "r²SCAN+rVV10": [-0.16, 0.1, 0.35], "optB88-vdW": [0.0, 0.26, 0.52]}, "log10_rate_constant_per_s": {"rev-vdW-DF2": [3.6, 5.9, 7.5], "r²SCAN+rVV10": [2.2, 4.8, 6.5], "optB88-vdW": [3.9, 6.2, 7.7], "range": [1.7, 1.4, 1.2]}, "unbound_at_this_structure_or_too_weakly_bound_for_a_rate_in": ["RPBE"]}, "in_rev-vdW-DF2": {"bonded": "C to 1 Ru (×2); H to 1 Ru", "bonds_to_the_slab_Å": {"C1–Ru(s)": [2.26], "C3–Ru(s)": [2.26], "H7–Ru(s)": [1.97]}, "own_bonds_Å": {"C1–C3": 1.42, "C3–C5": 1.52, "C5–H7": 1.14, "C5–C8": 1.53, "C8–C11": 1.53, "C1–C14": 1.52, "C11–C14": 1.53}, "bader_charge_e": -0.21, "bader_charges_e": {"C1": -0.13, "C3": -0.15, "C5": 0.04, "C8": 0.05, "C11": 0.04, "C14": 0.04}, "work_function_eV": {"clean": 4.91, "with_it": 4.17}, "d_band_centre_of_the_bonded_atoms_when_clean_eV": -0.83, "largest_move_of_a_slab_atom_Å": 0.23, "wavenumbers_cm-1": "45 51 67 123 178 196 311 326 399 440 497 627 760 771 807 854 860 886 922 985 1008 1051 1065 1100 1131 1186 1227 1253 1269 1302 1308 1328 1330 1342 1399 1424 1428 1431 2452 2851 2876 2898 2910 2964 2970 2975 2997 3010", "poses_and_their_eV_above_it_on_the_structures_mesh": [["C to 1 Ru (×2); H to 1 Ru", 0.0], ["C to 1 Ru (×2)", 0.04], ["C to 1 Ru; C to 2 Ru; H to 1 Ru", 0.06], ["C to 1 Ru; C to 2 Ru; H to 1 Ru", 0.1]], "structure_Å": "C1 0.00 0.00 2.39; H2 0.26 1.05 2.55; C3 -1.39 -0.28 2.28; H4 -2.07 0.56 2.44; C5 -1.96 -1.61 2.76; H6 -3.00 -1.47 3.09; H7 -2.04 -2.41 1.95; C8 -1.10 -2.26 3.85; H9 -1.18 -1.64 4.76; H10 -1.49 -3.26 4.09; C11 0.36 -2.34 3.40; H12 0.97 -2.85 4.15; H13 0.42 -2.97 2.49; C14 0.94 -0.95 3.13; H15 1.92 -1.03 2.64; H16 1.14 -0.47 4.11; Ru(s) -0.53 -0.09 0.19; Ru(s) -2.26 -2.51 -0.01"}, "run_times": ["a search for a fragment's poses with the learned potential PET-MAD (80 atoms): 416 s on 16 vCPUs (AMD EPYC).", "relaxations with a learned potential, and not DFT (80 atoms): 18 s on one shared H100.", "rev-vdW-DF2 relaxation of a slab, 6 runs (64 to 80 atoms): 22 to 339 s each on 16 vCPUs (AMD EPYC, Intel Xeon).", "rev-vdW-DF2 single point on a slab, with a search for lower electronic states, 4 runs (64 to 80 atoms): 15 to 615 s each on 16 vCPUs (AMD EPYC, Intel Xeon).", "r²SCAN+rVV10 single point on a slab, with a search for lower electronic states, 2 runs (64 to 80 atoms): 202 to 301 s each on 16 vCPUs (Intel Xeon).", "optB88-vdW single point on a slab, with a search for lower electronic states, 2 runs (64 to 80 atoms): 29 to 62 s each on 16 vCPUs (AMD EPYC, Intel Xeon).", "RPBE single point on a slab, with a search for lower electronic states, 2 runs (64 to 80 atoms): 24 to 33 s each on 16 vCPUs (AMD EPYC, Intel Xeon).", "rev-vdW-DF2 force constants of an adsorbate by finite differences in the DFT code, 3 runs (80 atoms): 319 to 517 s each on 16 vCPUs (AMD EPYC, Intel Xeon)."]}